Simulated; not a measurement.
{"formula": "Sr2Ca3Pt4", "space_group": "P2_1/c", "property": "plasma frequency and Fermi velocity", "method": {"name": "r²SCAN", "program": "The DFT code and BoltzTraP2 26.3.1", "known_error": "In our tests on 28 metals, its plasma frequencies missed the measured ones by 13% in the median and were mostly too high, most of all in the magnets Fe and FeSn, at 1.7 and 2.6 times the measured."}, "notes": ["BoltzTraP2 interpolated the bands from 1025 irreducible k-points. The sums over the Fermi surface are at 300 K, without spin–orbit coupling. The plasma frequency is Drude's, unscreened. All electrons are taken to have one mean free path λ, which isn't calculated. Correlations that make electrons heavier are left out."], "structure": {"cell": {"a": 7.897, "b": 7.889, "c": 7.628, "beta": 108.8}, "sites": [["Sr", "4e", 0.307, 0.1755, 0.4307], ["Ca", "2a", 0, 0, 0], ["Ca", "4e", 0.2543, 0.6747, 0.2515], ["Pt", "4e", 0.004, 0.1243, 0.624], ["Pt", "4e", 0.4181, 0.5352, 0.6314]], "relaxed_in": "r²SCAN", "starting_structure": "a calculated one from the Alexandria database"}, "values": {"plasma_frequency_eV": 2.32, "rms_fermi_velocity_1e5_m_per_s": 3.8, "resistivity_times_mean_free_path_1e-16_ohm_m2": 37.6, "lowest_plasma_frequency_eV": 2.15, "highest_plasma_frequency_eV": 2.61, "resistivity_times_mean_free_path_along_best_axis_1e-16_ohm_m2": 30.0, "resistivity_times_mean_free_path_along_worst_axis_1e-16_ohm_m2": 44.1}, "ground_state": {"method": "r²SCAN", "program": "dft", "energy_above_hull_meV_per_atom": 0, "magnetic_order": "none"}, "notes_on_the_results": {"notes": ["The plasma frequency is 2.61 eV at 9° from [101], 2.19 at 7° from [10−1] and 2.15 along b, with a root mean square of 2.32. On their own k-mesh, these sums have 0.36 states per eV and atom at the Fermi level.", "The resistivity times λ is 30.0 × 10⁻¹⁶ Ω m² at 14° from [101], 42.0 at 12° from [10−1] and 44.1 along b, with a harmonic mean of 37.6."]}, "run_times": {"this_property": ["r²SCAN single point with band energies, 8 runs (18 atoms, 5×5×5 k-mesh): from 24 s (bands at 57 k-points) to 74 s (bands at 512 k-points) on 16 vCPUs, summing to 7.0 min.", "BoltzTraP2, band interpolation and Boltzmann transport, 4 runs (18 atoms): from 2 s (5 bands, 57 irreducible k-points) to 5 s (6 bands, 1,025 irreducible k-points) on 4 vCPUs (AMD EPYC), summing to 12 s.", "Together these used 1.9 vCPU-hours."]}}